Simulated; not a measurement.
{"title": "Selective deposition: binding and first reactions of HfCpCl₃ [trichloro(cyclopentadienyl)hafnium] on amorphous WO₃ with 4.1 OH per nm² (a model of tungsten's native oxide)", "notation": "A star marks what is bound to the surface. Cp is cyclopentadienyl.", "series": [{"series": "Selective deposition: HfCpCl₃ [trichloro(cyclopentadienyl)hafnium] on each surface", "what_changes": "the surface"}, {"series": "Selective deposition: each precursor on amorphous WO₃ with 4.1 OH per nm² (a model of tungsten's native oxide)", "what_changes": "the precursor"}], "method": {"slab": "The slab is a free film of fixed area, which a learned potential quenched from the melt, gave three split water molecules on top, and annealed. r²SCAN+rVV10 then relaxed it, and found no lower form in three anneals of 2 ps from 700 K. Its lower part is held, and its back is bare. For this record DFT relaxed all but the 41 held atoms of the slab's 105 (W₂₄H₆O₇₅), in a periodic cell of 13.00 by 13.00 Å at 120° (1.46 nm²) that is 32.5 Å high.", "dft": "Plane-wave PAW DFT, with a cutoff of 540 eV (around which the plane waves fade out), the Γ point alone, Gaussian smearing of 0.01 eV and a dipole correction. Each gas is one molecule in a box, at the same cutoff. Structures were converged on r²SCAN+rVV10's own forces, to 0.03 eV/Å unless a doubt says otherwise, by our optimiser, in which a learned potential only chooses the next point. Each energy is then a single point with a search for lower electronic states, magnetic ones included. The values in HSE06-D3(BJ), optB88-vdW, rev-vdW-DF2 and ωB97M-V are such single points on r²SCAN+rVV10's structures, and not those methods' own minima or saddles. ωB97M-V was run only where r²SCAN+rVV10 gives the slab a gap of over 1.2 eV in all the states concerned.", "search_for_poses": "Poses of the whole molecule were proposed by the learned potential PET-MAD-S 1.6.0 and another learned potential, from 240 starts and by brief heating. DFT relaxed 7 of the lowest. The bound state is the lowest that stayed whole, of those and of the reactions' own starts, and a lower one may exist.", "search_for_reactions": "The sorts of reaction were chosen by rule, from the molecule's groups and the face's sites. Each was searched with the potential PET-MAD (PET-MAD-S 1.6, learned from r²SCAN without spin), with D3(BJ) added, from many docked starts at a few sites of each kind and from the lowest poses, by climbing from half-made bonds and by driving them. A second search with a learned potential proposed further paths. DFT followed the likeliest paths of the likeliest sorts, going by their tops and by how firmly their products are held. A product is its own path's, and a lower one may lie at another site. A saddle has a negative curvature in DFT, and was followed down on both sides. No barrier was searched for between the gas, the bound state and a path's own start. A lower path, or another reaction altogether, may exist.", "warnings": "The optimiser's points go through the program's interface for dynamics, which can warn of a trajectory's energy whenever the search jumps to an unrelated structure. A real change of electronic state at a given structure shows against its single point, and is then listed as a doubt.", "states": "All of these are r²SCAN+rVV10's, unless a key names another method. An atom's number is its place in the cell, and a bonded neighbour is any atom within about 1.3 times the sum of the covalent radii, which at a saddle can be a mere contact. Energies count from the surface before the step, with any arriving gas far away. An imaginary wavenumber is from DFT's curvature along a direction that the optimiser's model gave, so its size is a lower limit. A slab's gap and edges are those of the whole thin slab at its k-points, surface states and underside included, so they aren't the material's own. Where a molecule has no bound empty level, its LUMO is a state of its box. The dipole is the whole cell's, and is positive where its positive end is on top. Lists of vibrations hold the other atoms still, and so can give a smaller imaginary one. Positions are those of the molecule and the atoms that hold it, with the vacuum along +z."}, "known_errors": ["This method's transition states missed our check against measurements: r²SCAN+rVV10 put 18 of 19, mostly of small molecules on silicon and metals, lower against the gas than experiments do, and was off by 0.38 eV on average (76% of their mean size, or 3.7 decades in a rate at 250 °C), and rev-vdW-DF2 by 0.30 eV (59%). A second check judged r²SCAN+rVV10's mean errors by pass marks that we fixed beforehand. Its measurements are mostly of small molecules, and its desorptions mostly of weakly bound ones, near 200 K. The 55 free-energy barriers to desorption from metals were 22% off, mostly too high, which passes, but is no better than guessing one value for all (rev-vdW-DF2 was 30% off, mostly too low, and misses). Without Au and Ag r²SCAN+rVV10's error is 32%, which would miss. The 31 on bare oxides and graphite were 18% off, which passes (rev-vdW-DF2 was 29% off, and misses). The 20 prefactors of desorption were 1.5 decades off, mostly too high, which only just passes, but is no better than guessing one value for all. The 16 free-energy barriers to a first reaction on metals were 26% off, mostly too low, which misses (rev-vdW-DF2 was 26% off, mostly too low, and misses). The 14 free-energy barriers to a layer's decomposition on metals were 51% off, mostly too high, which misses, and is no better than guessing one value for all (rev-vdW-DF2 was 50% off, and misses). The worst was four times too high, in a perfect layer that left its fragments no free site, and 3 more layers gave no value. The 10 chances that a precursor reacts at a collision were 4.2 decades off, too high in 8, which misses, and is no better than guessing one value for all (rev-vdW-DF2 was 4.0 decades off, too high in 8, and misses). About half of those references are our estimates from the dose that saturates a face, whereas the calculation is for its best site. The 12 chances that H₂ or CH₄ reacts at a collision with a metal were 1.6 decades off, too high in 12, which passes (rev-vdW-DF2 was 1.0 decades off, too high in 10, and passes). The 43 full layers' densities were 27% off, which misses. On metals the outcome was right for 42 of 43 molecules that react on heating, and 18 of 27 that leave whole, which misses. Another 5 of its slowest cases hadn't ended. No rate was checked for a precursor of Mo, Ru or Hf, on a native oxide, or for any precursor on a layer.", "In r²SCAN+rVV10, 39 bound states moved by 0.02 eV on average (1% of the binding), and by 0.2 eV at most. The tops of 34 fastest reactions moved by 0.11 eV (11% of the barrier): four were lower by 0.1 to 0.5 eV, and three were higher, the worst by 0.8 and 1.2 eV. Once a slower reaction's top fell by 0.5 eV, which made it the fastest. Both searches share their potentials and their rules for sites, so they can miss the same path.", "Outside the rates, energies are electronic ones, extrapolated to no smearing, with no zero-point, thermal or entropy terms and no spin–orbit coupling. They hold for this slab and coverage, and the slab's size wasn't varied for this case.", "The face is one ideal slab, without steps, defects or impurities other than any that its description names, and it carries one such molecule in each cell.", "These are calculated steps on ideal slabs, and no forecast of whether or where a film grows, even where the methods agree. A rule that we built on such steps called 22 of 50 published cases of selective deposition rightly (44%), where always saying “no selectivity” gets 25."], "doubts": ["This is one patch of 1.5 nm² of one glass, whose sites differ from each other and from other patches'. All of its W is W(VI), where a real native oxide has lower oxides and the metal beneath it, which can take or give electrons.", "Some of these results are doubtful; see the notes after them."], "binding": {"value": {"quantity": "adsorption energy, which is negative where it binds. With its sign turned it's the barrier to desorption, if none lies in the way of adsorption", "eV": {"r²SCAN+rVV10": -1.22, "HSE06-D3(BJ)": -1.34, "optB88-vdW": -1.28, "rev-vdW-DF2": -1.0, "ωB97M-V": -1.3}, "agreement": "The slab's 5 methods with dispersion agree on the sign, and span 0.34 eV, or 28% of r²SCAN+rVV10's value."}, "relaxed_poses_above_the_lowest_in_r²SCAN+rVV10_eV": "0.00, 0.00, 0.04, 0.10, 0.30, 0.35, 0.55. These are the relaxations' own energies, before any search for a lower magnetic state.", "held_by": "1 bond between its Hf and the face's O and 3 hydrogen bonds between its Cl and the face's H", "shortest_distances_Å": {"its Hf to the face's O": 2.19, "its Cl to the face's H": 2.11}, "its_most_stretched_bond": "Hf–Cl, by 5%", "states": {"the surface alone": {"bonded_neighbours_Å": {"O74": "W29 1.69", "H102": "O56 0.98"}, "bader_charges_e": {"O74": -0.84, "H102": 0.65}, "gap_eV": {"r²SCAN+rVV10": 2.83, "HSE06-D3(BJ)": 3.83}, "band_edges_from_the_vacuum_eV": {"r²SCAN+rVV10": {"highest_filled": -8.19, "lowest_empty": -5.36}, "HSE06-D3(BJ)": {"highest_filled": -8.97, "lowest_empty": -5.14}}, "dipole_e_Å": 0.36}, "the free molecule": {"bonded_neighbours_Å": {"Hf106": "Cl119 2.33, Cl117 2.33, Cl118 2.33, C107 2.47, C110 2.48, C109 2.48, C108 2.48, C111 2.48", "Cl119": "Hf106 2.33"}, "bader_charges_e": {"Hf106": 2.33, "Cl119": -0.63}, "homo_lumo_gap_eV": {"r²SCAN+rVV10": 4.69, "HSE06-D3(BJ)": 5.51}}, "the bound molecule": {"bonded_neighbours_Å": {"O74": "W29 1.75, Hf106 2.19", "H102": "O56 0.98", "Hf106": "O74 2.19, Cl117 2.40, Cl118 2.42, Cl119 2.44, C108 2.47, C107 2.47, C109 2.48, C111 2.48, C110 2.48", "Cl119": "Hf106 2.44"}, "bader_charges_e": {"O74": -1.07, "H102": 0.64, "Hf106": 2.41, "Cl119": -0.66, "sum over the atoms from the gas": 0.05}, "gap_eV": {"r²SCAN+rVV10": 1.99, "HSE06-D3(BJ)": 2.68}, "dipole_e_Å": 0.84}}, "vibrations": {"method": "r²SCAN+rVV10, harmonic, with imaginary wavenumbers written as negative", "moving_atoms": "C5H6Cl3HfO", "zero_point_energy_less_the_reactants_eV": 0.02, "wavenumbers_per_cm": [3289, 3252, 3239, 3238, 3227, 3219, 1469, 1468, 1393, 1393, 1288, 1151, 1090, 1088, 1039, 1038, 935, 931, 896, 862, 862, 847, 843, 839, 732, 626, 624, 516, 329, 321, 311, 302, 288, 284, 272, 268, 155, 151, 138, 127, 108, 84, 72, 68, 47, 37, 29, 27]}, "positions_Å": "W29 -4.61 9.80 15.62; O56 -2.84 3.86 16.56; O74 -3.65 9.53 17.06; H102 -2.91 4.71 17.06; Hf106 -2.06 8.49 18.16; C107 -1.38 9.72 20.19; C108 -2.68 10.17 19.86; C109 -3.57 9.08 20.02; C110 -2.82 7.96 20.45; C111 -1.47 8.35 20.56; H112 -0.47 10.30 20.13; H113 -2.93 11.15 19.50; H114 -4.63 9.09 19.81; H115 -3.21 6.97 20.63; H116 -0.65 7.72 20.83; Cl117 -0.79 10.16 16.98; Cl118 -0.22 6.92 18.00; Cl119 -3.54 6.66 17.53"}, "notes_on_the_binding": ["HSE06-D3(BJ)'s values are less sure, since the program warned of the surface alone and the bound molecule (dispersion reference change)."], "reactions": [{"sort": "exchange of its Cl with the face's O–H", "equation": "O–H* + HfCpCl₃ → O–Hf(C₅H₅)Cl₂* + HCl", "reacting_bonds": {"where_the_path's_search_began": "at an OH bonded to one W, with that group's own hydrogen", "bonds_to_form": ["H102–Cl118", "Hf106–O56"], "bonds_to_break": ["O56–H102"], "bonds_free_to_break_or_stay": ["Hf106–Cl118"]}, "outcome": "One saddle was found on the path.", "doubts": ["Some of these results are doubtful; see the notes after them."], "values": [{"quantity": "barrier, from the bound molecule to the highest saddle", "eV": {"HSE06-D3(BJ)": 0.71, "optB88-vdW": 0.65, "rev-vdW-DF2": 0.58, "ωB97M-V": 0.76}}, {"quantity": "energy of the highest saddle, from the reactants apart", "eV": {"HSE06-D3(BJ)": -0.63, "optB88-vdW": -0.63, "rev-vdW-DF2": -0.42, "ωB97M-V": -0.54}}, {"quantity": "reaction energy with all the products on the surface, from the reactants apart", "eV": {"r²SCAN+rVV10": -0.8, "HSE06-D3(BJ)": -0.85, "optB88-vdW": -0.83, "ωB97M-V": -0.79}}, {"quantity": "reaction energy with the by-product in the gas, from the reactants apart", "eV": {"r²SCAN+rVV10": -0.66, "HSE06-D3(BJ)": -0.81, "optB88-vdW": -0.73, "rev-vdW-DF2": -0.55, "ωB97M-V": -0.71}, "agreement": "The slab's 5 methods with dispersion agree on the sign, and span 0.26 eV, or 39% of r²SCAN+rVV10's value."}, {"quantity": "desorption energy of the by-product, which includes the surface's relaxation afterwards, with no barrier searched for", "eV": {"r²SCAN+rVV10": 0.14, "HSE06-D3(BJ)": 0.04, "rev-vdW-DF2": 0.06, "ωB97M-V": 0.08}}], "notes": ["HSE06-D3(BJ)'s values are less sure, since the program warned of the surface before the step, the path's start, the saddle, the path's end and the surface after the step (dispersion reference change)."], "states": [{"state": "the path's start", "is": "a minimum", "energy_eV": -0.95, "lengths_Å": {"H102–Cl118": 1.99, "Hf106–O56": 2.62, "O56–H102": 1.0, "Hf106–Cl118": 2.52}, "bonded_neighbours_Å": {"O56": "H102 1.00, W73 1.92, Hf106 2.62", "H102": "O56 1.00", "Hf106": "O55 2.21, O56 2.62, Cl119 2.35, Cl117 2.49, Cl118 2.52, C109 2.48, C108 2.49, C107 2.51, C110 2.51, C111 2.52", "Cl118": "Hf106 2.52"}, "bader_charges_e": {"O56": -1.18, "Cl118": -0.67, "sum over the atoms from the gas": 0.09}, "gap_eV": {"r²SCAN+rVV10": 1.21, "HSE06-D3(BJ)": 1.87}, "dipole_e_Å": 0.19, "other_bonds_since_the_reactants": "O55–Hf106 formed"}, {"state": "the saddle", "is": "a saddle", "lengths_Å": {"H102–Cl118": 1.39, "Hf106–O56": 2.29, "O56–H102": 1.48, "Hf106–Cl118": 2.79}, "angles_deg": {"O56–H102–Cl118": 152, "Hf106–Cl118–H102": 63, "H102–O56–Hf106": 79, "Cl118–Hf106–O56": 66}, "imaginary_wavenumber_per_cm": 221, "bonded_neighbours_Å": {"O56": "W73 1.84, Hf106 2.29", "H102": "Cl118 1.39", "Hf106": "O55 2.19, O56 2.29, Cl119 2.38, Cl117 2.44, Cl118 2.79, C108 2.48, C109 2.49, C107 2.51, C111 2.52, C110 2.52", "Cl118": "H102 1.39, Hf106 2.79"}, "bader_charges_e": {"O56": -1.13, "H102": 0.45, "Hf106": 2.42, "Cl118": -0.47}, "gap_eV": {"r²SCAN+rVV10": 1.53, "HSE06-D3(BJ)": 2.21}, "dipole_e_Å": 0.48, "other_bonds_since_the_reactants": "O55–Hf106 formed"}, {"state": "the path's end", "is": "a minimum", "energy_eV": -0.8, "lengths_Å": {"H102–Cl118": 1.33, "Hf106–O56": 2.16, "O56–H102": 2.42, "Hf106–Cl118": 2.79}, "bonded_neighbours_Å": {"O56": "W73 1.80, Hf106 2.16", "H102": "Cl118 1.33", "Hf106": "O56 2.16, O55 2.22, Cl119 2.40, Cl117 2.45, Cl118 2.79, C108 2.48, C109 2.48, C107 2.51, C110 2.53, C111 2.53", "Cl118": "H102 1.33, Hf106 2.79"}, "bader_charges_e": {"O56": -1.09, "H102": 0.4, "Hf106": 2.44, "Cl118": -0.4}, "gap_eV": {"r²SCAN+rVV10": 1.42, "HSE06-D3(BJ)": 2.1}, "dipole_e_Å": 0.43, "other_bonds_since_the_reactants": "O55–Hf106 formed"}, {"state": "the surface after the step", "is": "a minimum", "lengths_Å": {"Hf106–O56": 2.01}, "bonded_neighbours_Å": {"O56": "W73 1.83, Hf106 2.01", "Hf106": "O56 2.01, O55 2.22, Cl119 2.40, Cl117 2.44, C108 2.49, C111 2.49, C109 2.49, C110 2.49, C107 2.51"}, "bader_charges_e": {"O56": -1.12, "Hf106": 2.44}, "gap_eV": {"r²SCAN+rVV10": 1.5, "HSE06-D3(BJ)": 2.18}, "band_edges_from_the_vacuum_eV": {"r²SCAN+rVV10": {"highest_filled": -6.62, "lowest_empty": -5.12}, "HSE06-D3(BJ)": {"highest_filled": -7.09, "lowest_empty": -4.91}}, "dipole_e_Å": 0.56, "other_bonds_since_the_reactants": "O55–Hf106 formed"}, {"state": "the leaving gas", "is": "a molecule of HCl", "lengths_Å": {"H102–Cl118": 1.28}, "bonded_neighbours_Å": {"H102": "Cl118 1.28", "Cl118": "H102 1.28"}, "bader_charges_e": {"H102": 0.29, "Cl118": -0.29}, "homo_lumo_gap_eV": {"r²SCAN+rVV10": 7.77, "HSE06-D3(BJ)": 8.29}}], "vibrations_at_its_top": {"method": "r²SCAN+rVV10, harmonic, with imaginary wavenumbers written as negative", "moving_atoms": "C5H7Cl3HfO2", "zero_point_energy_less_the_reactants_eV": -0.07, "wavenumbers_per_cm": [3259, 3252, 3243, 3235, 3229, 3218, 1730, 1475, 1467, 1397, 1397, 1287, 1156, 1092, 1088, 1043, 1039, 946, 939, 920, 865, 860, 856, 854, 848, 810, 803, 709, 620, 618, 616, 549, 364, 341, 320, 303, 301, 293, 282, 265, 242, 178, 167, 156, 154, 122, 109, 93, 91, 79, 58, 53, 33, -178]}, "positions_Å": {"the saddle": "O56 10.22 3.44 16.59; W73 10.15 3.67 14.76; H102 11.53 3.91 17.11; Hf106 10.30 2.35 18.60; C107 9.01 4.46 18.99; C108 8.15 3.38 19.29; C109 8.67 2.72 20.44; C110 9.83 3.40 20.85; C111 10.06 4.46 19.94; H112 8.89 5.14 18.16; H113 7.26 3.10 18.76; H114 8.26 1.84 20.90; H115 10.47 3.13 21.67; H116 10.88 5.16 19.98; Cl117 8.80 0.48 18.14; Cl118 12.56 3.88 18.03; Cl119 11.75 1.17 20.07", "the surface after the step": "O56 10.17 3.48 16.53; W73 10.16 3.69 14.72; Hf106 10.53 2.77 18.38; C107 9.46 5.01 18.75; C108 8.63 4.04 19.38; C109 9.36 3.49 20.46; C110 10.63 4.09 20.49; C111 10.70 5.03 19.43; H112 9.19 5.59 17.89; H113 7.63 3.78 19.08; H114 9.00 2.72 21.12; H115 11.43 3.87 21.18; H116 11.56 5.62 19.17; Cl117 8.97 0.92 18.68; Cl119 12.90 2.85 18.74"}, "notes_on_the_results": {"doubts": ["Another proposed path, which might be lower, came to nothing in DFT. The path has a hump, at which no saddle was found."]}}, {"sort": "exchange of its C₅H₅ with the face's O–H", "equation": "O–H* + HfCpCl₃ → O–HfCl₃* + CpH", "reacting_bonds": {"where_the_path's_search_began": "at an O atom bonded to one W, with the proton of a neighbour, an OH bonded to one W", "bonds_to_form": ["H102–C108", "Hf106–O55"], "bonds_to_break": ["O56–H102"], "bonds_free_to_break_or_stay": ["Hf106–C107", "Hf106–C108", "Hf106–C109", "Hf106–C110", "Hf106–C111"]}, "outcome": "One saddle was found on the path.", "values": [{"quantity": "barrier, from the bound molecule to the highest saddle", "eV": {"HSE06-D3(BJ)": 1.02, "optB88-vdW": 0.92, "rev-vdW-DF2": 0.86}}, {"quantity": "energy of the highest saddle, from the reactants apart", "eV": {"r²SCAN+rVV10": -0.32, "HSE06-D3(BJ)": -0.31, "optB88-vdW": -0.36, "rev-vdW-DF2": -0.14}, "agreement": "The slab's 4 methods with dispersion agree on the sign, and span 0.22 eV, or 69% of r²SCAN+rVV10's value."}, {"quantity": "reaction energy with all the products on the surface, from the reactants apart", "eV": {"r²SCAN+rVV10": -1.18, "HSE06-D3(BJ)": -1.26, "optB88-vdW": -1.33, "rev-vdW-DF2": -0.98}, "agreement": "The slab's 4 methods with dispersion agree on the sign, and span 0.35 eV, or 30% of r²SCAN+rVV10's value."}, {"quantity": "reaction energy with the by-product in the gas, from the reactants apart", "eV": {"r²SCAN+rVV10": -0.62, "HSE06-D3(BJ)": -0.75, "optB88-vdW": -0.79, "rev-vdW-DF2": -0.59}, "agreement": "The slab's 4 methods with dispersion agree on the sign, and span 0.20 eV, or 32% of r²SCAN+rVV10's value."}, {"quantity": "desorption energy of the by-product, which includes the surface's relaxation afterwards, with no barrier searched for", "eV": {"r²SCAN+rVV10": 0.56, "HSE06-D3(BJ)": 0.51, "optB88-vdW": 0.54, "rev-vdW-DF2": 0.39}, "agreement": "The slab's 4 methods with dispersion agree on the sign, and span 0.17 eV, or 30% of r²SCAN+rVV10's value."}], "notes": ["HSE06-D3(BJ)'s values are less sure, since the program warned of the surface before the step, the path's start, the saddle, the path's end and the surface after the step (dispersion reference change)."], "states": [{"state": "the saddle", "is": "a saddle", "energy_eV": -0.32, "lengths_Å": {"H102–C108": 1.37, "Hf106–O55": 2.16, "O56–H102": 1.26, "Hf106–C107": 2.66, "Hf106–C108": 2.65, "Hf106–C109": 2.64, "Hf106–C110": 2.59, "Hf106–C111": 2.6}, "angles_deg": {"O56–H102–C108": 164, "Hf106–C108–H102": 59, "C107–Hf106–O55": 151, "C108–Hf106–O55": 142, "C109–Hf106–O55": 146, "C110–Hf106–O55": 158, "C111–Hf106–O55": 162}, "imaginary_wavenumber_per_cm": 1091, "bonded_neighbours_Å": {"O55": "W17 1.74, Hf106 2.16", "O56": "W73 1.86, Hf106 2.27", "H102": "C108 1.37, Hf106 2.27", "Hf106": "O55 2.16, O56 2.27, H102 2.27, Cl118 2.36, Cl117 2.44, Cl119 2.50, C110 2.59, C111 2.60, C109 2.64, C108 2.65, C107 2.66", "C107": "H112 1.08, C111 1.38, C108 1.45, Hf106 2.66", "C108": "H113 1.09, H102 1.37, C107 1.45, C109 1.45, Hf106 2.65", "C109": "H114 1.08, C110 1.38, C108 1.45, Hf106 2.64", "C110": "H115 1.08, C109 1.38, C111 1.44, Hf106 2.59", "C111": "H116 1.08, C107 1.38, C110 1.44, Hf106 2.60"}, "bader_charges_e": {"O55": -1.0, "O56": -1.14, "H102": 0.41, "Hf106": 2.5, "C108": -0.27, "C109": -0.11, "C110": -0.12, "C111": -0.12}, "gap_eV": {"HSE06-D3(BJ)": 2.39}, "dipole_e_Å": 0.5}, {"state": "the path's end", "is": "a minimum", "energy_eV": -1.18, "lengths_Å": {"H102–C108": 1.09, "Hf106–O55": 2.09, "O56–H102": 2.58, "Hf106–C107": 3.27, "Hf106–C108": 3.64, "Hf106–C109": 3.22, "Hf106–C110": 2.69, "Hf106–C111": 2.73}, "bonded_neighbours_Å": {"O55": "W17 1.77, Hf106 2.09", "O56": "W73 1.81, Hf106 2.09", "H102": "C108 1.09", "Hf106": "O55 2.09, O56 2.09, Cl118 2.37, Cl117 2.44, Cl119 2.45, C110 2.69, C111 2.73", "C107": "H112 1.08, C111 1.36, C108 1.49", "C108": "H102 1.09, H113 1.10, C109 1.49, C107 1.49", "C109": "H114 1.08, C110 1.36, C108 1.49", "C110": "H115 1.08, C109 1.36, C111 1.47, Hf106 2.69", "C111": "H116 1.08, C107 1.36, C110 1.47, Hf106 2.73"}, "bader_charges_e": {"O55": -1.04, "O56": -1.11, "H102": 0.08, "Hf106": 2.57, "C107": -0.04, "C108": 0.0, "C109": -0.03, "C110": -0.17, "C111": -0.14}, "gap_eV": {"r²SCAN+rVV10": 1.57, "HSE06-D3(BJ)": 2.24}, "dipole_e_Å": 0.33, "other_bonds_since_the_reactants": "O56–Hf106 formed"}, {"state": "the surface after the step", "is": "a minimum", "lengths_Å": {"Hf106–O55": 2.2}, "bonded_neighbours_Å": {"O55": "W17 1.75, Hf106 2.20", "O56": "W73 1.84, Hf106 1.98", "Hf106": "O56 1.98, O55 2.20, Cl117 2.33, Cl118 2.33, Cl119 2.38"}, "bader_charges_e": {"O55": -1.02, "O56": -1.14, "Hf106": 2.54}, "gap_eV": {"r²SCAN+rVV10": 2.39}, "band_edges_from_the_vacuum_eV": {"r²SCAN+rVV10": {"highest_filled": -8.29, "lowest_empty": -5.9}, "HSE06-D3(BJ)": {"highest_filled": -8.9, "lowest_empty": -5.7}}, "dipole_e_Å": -0.08, "other_bonds_since_the_reactants": "O56–Hf106 formed"}]}, {"sort": "scission of its Hf–Cl bond", "equation": "HfCpCl₃ → Hf(C₅H₅)Cl₂* + Cl*", "reacting_bonds": {"where_the_path's_search_began": "with the molecule's Hf brought to an O atom bonded to one W, and its Cl to a W atom bonded to six O, across the bond between those", "bonds_to_form": ["Hf106–O55", "Cl117–W17"], "bonds_to_break": ["Hf106–Cl117"], "bonds_free_to_break_or_stay": ["O55–W17"]}, "outcome": "One saddle was found on the path.", "values": [{"quantity": "barrier, from the bound molecule to the highest saddle", "eV": {"r²SCAN+rVV10": 1.23, "HSE06-D3(BJ)": 1.3, "optB88-vdW": 1.18, "rev-vdW-DF2": 1.09, "ωB97M-V": 1.37}, "agreement": "The slab's 5 methods with dispersion span 0.28 eV, or 23% of r²SCAN+rVV10's value."}, {"quantity": "energy of the highest saddle, from the reactants apart", "eV": {"r²SCAN+rVV10": 0.01, "HSE06-D3(BJ)": -0.04, "optB88-vdW": -0.11, "rev-vdW-DF2": 0.09, "ωB97M-V": 0.07}, "agreement": "The slab's 5 methods with dispersion disagree on the sign, and span 0.20 eV."}, {"quantity": "reaction energy with all the products on the surface, from the reactants apart", "eV": {"r²SCAN+rVV10": -0.07, "HSE06-D3(BJ)": -0.12, "optB88-vdW": -0.2, "rev-vdW-DF2": 0.02, "ωB97M-V": 0.02}, "agreement": "The slab's 5 methods with dispersion lie on both sides of zero, and span 0.22 eV, about a value near zero."}], "notes": ["HSE06-D3(BJ)'s values are less sure, since the program warned of the surface before the step, the path's start, the saddle and the path's end (dispersion reference change)."], "states": [{"state": "the saddle", "is": "a saddle", "energy_eV": 0.01, "lengths_Å": {"Hf106–O55": 1.95, "Cl117–W17": 2.54, "Hf106–Cl117": 3.37, "O55–W17": 1.85}, "angles_deg": {"Cl117–Hf106–O55": 52, "W17–O55–Hf106": 158, "Hf106–Cl117–W17": 77, "O55–W17–Cl117": 73}, "imaginary_wavenumber_per_cm": 14, "bonded_neighbours_Å": {"W17": "O79 1.76, O55 1.85, O14 1.90, O18 1.96, O23 2.20, O42 2.21, Cl117 2.54", "O55": "W17 1.85, Hf106 1.95", "Hf106": "O55 1.95, Cl119 2.34, Cl118 2.37, C109 2.46, C110 2.47, C111 2.48, C108 2.48, C107 2.49", "Cl117": "W17 2.54"}, "bader_charges_e": {"W17": 3.1, "O55": -1.12, "Hf106": 2.41, "Cl117": -0.6, "sum over the atoms from the gas": 0.12}, "gap_eV": {"r²SCAN+rVV10": 2.16, "HSE06-D3(BJ)": 2.87}, "dipole_e_Å": 0.8}, {"state": "the path's end", "is": "a minimum", "energy_eV": -0.07, "lengths_Å": {"Hf106–O55": 1.95, "Cl117–W17": 2.49, "Hf106–Cl117": 3.92, "O55–W17": 1.86}, "bonded_neighbours_Å": {"W17": "O79 1.76, O55 1.86, O14 1.92, O18 1.96, O23 2.19, O42 2.22, Cl117 2.49", "O55": "W17 1.86, Hf106 1.95", "Hf106": "O55 1.95, Cl119 2.34, Cl118 2.37, C108 2.47, C110 2.47, C109 2.47, C111 2.47, C107 2.48", "Cl117": "W17 2.49"}, "bader_charges_e": {"W17": 3.1, "O55": -1.13, "Cl117": -0.56, "sum over the atoms from the gas": 0.16}, "gap_eV": {"r²SCAN+rVV10": 2.06, "HSE06-D3(BJ)": 2.76}, "dipole_e_Å": 0.68}]}], "rates": {"about": "Rates are by transition-state theory, from each named method's energies on r²SCAN+rVV10's structures, with a value for each temperature. The spread is the range of the methods' logarithms. rev-vdW-DF2 and optB88-vdW are close kin, so their agreement shows little. Gases are ideal, with their translation, rigid rotation, symmetry number and spin. Calculated vibrations are r²SCAN+rVV10's harmonic ones, of the whole molecule and of the surface's light atoms that it engages. A small imaginary one counts as real, and any under 50 cm⁻¹ is raised to that. Estimated vibrations come from a rule of ours, which turns a gas's rigid motions into soft vibrations and is fitted to calculated ones, so their prefactors are only typical ones. On 919 calculated states, most of them outside that fit, it misses the free energy's thermal part by 12% on average (about 13-fold in a rate at 280 °C), and by far more with bulky ligands, so it's shifted to match a like calculated state where there is one. Every site is taken to cover 0.2 nm², to match the calculated one, to ignore its neighbours and to trap each molecule that strikes it while it's empty. Desorption follows from that by detailed balance. “At once” marks a constant over kT/h, about 10¹³ s⁻¹, where this theory fails and no spread is given. A reaction's rate is how fast an unreacted site is converted for good, if that were its only reaction. A product can fall back until its by-product leaves, or until a further step uses it up, which is assumed to take a second. Only the time that a site spends unreacted is counted, so a rate can exceed that step's. The rate includes the wait for a molecule, so it can't exceed the collisions, and methods that all reach that limit may still differ on the barrier. Tunnelling, other conformers and a weakly bound molecule's free gliding are left out, so the spread isn't the whole error. These are single steps on an ideal face, and not rates of growth.", "celsius": [150, 250, 350, 450], "gas_pressure_Pa": 10, "log10_collisions_with_a_site_per_second": [4.1, 4.1, 4.1, 4.0], "the_whole_molecule": {"vibrations": "calculated", "entropy_of_adsorption_J_per_mol_K_at_250_C_and_1_bar": -198, "desorption": {"log10_prefactor_per_second_at_250_C": 18.2, "log10_rate_constant_per_second": {"rev-vdW-DF2": [7.5, 9.6, 11.0, 11.9], "optB88-vdW": [4.1, 6.8, 8.6, 9.9], "HSE06-D3(BJ)": [3.5, 6.3, 8.2, 9.5], "ωB97M-V": [3.9, 6.6, 8.5, 9.8]}}, "log10_share_of_sites_taken_if_it_did_not_react": {"r²SCAN+rVV10": [-0.8, -3.3, -5.1, -6.3], "rev-vdW-DF2": [-3.4, -5.5, -6.9, -7.9], "optB88-vdW": [-0.3, -2.7, -4.6, -5.9], "HSE06-D3(BJ)": [-0.1, -2.2, -4.2, -5.5], "ωB97M-V": [-0.2, -2.5, -4.4, -5.8], "spread": [3.3, 3.3, 2.7]}}, "reactions": [{"equation": "O–H* + HfCpCl₃ → O–Hf(C₅H₅)Cl₂* + HCl", "vibrations": "calculated", "over_its_transition_state_from_the_bound_molecule": {"log10_prefactor_per_second_at_250_C": 11.5, "log10_rate_constant_per_second": {"rev-vdW-DF2": [5.9, 6.9, 7.7, 8.2], "optB88-vdW": [5.0, 6.2, 7.1, 7.7], "HSE06-D3(BJ)": [4.3, 5.7, 7.3], "ωB97M-V": [3.7, 5.2, 6.2, 7.0]}}, "log10_reverse_rate_constant_per_second": {"r²SCAN+rVV10": [10.8, 11.1, 11.4, 11.5], "rev-vdW-DF2": [10.8, 11.1, 11.4, 11.6], "optB88-vdW": [10.6, 11.0, 11.3, 11.5], "HSE06-D3(BJ)": [10.8, 11.1, 11.3], "ωB97M-V": [10.1, 10.6, 10.9, 11.2]}, "desorption_of_its_by_product": "at once", "log10_chance_that_a_colliding_molecule_reacts_before_it_leaves": {"rev-vdW-DF2": [-2.6, -3.3, -3.7], "optB88-vdW": [-0.7, -2.2], "HSE06-D3(BJ)": [-0.7, -2.2], "ωB97M-V": [-0.4, -1.4, -2.8]}, "log10_rate_per_site_per_second_if_it_were_the_only_reaction": {"rev-vdW-DF2": [2.5, 1.4, 0.8, 0.3], "optB88-vdW": [3.4, 2.5, 1.8], "HSE06-D3(BJ)": [3.9, 3.4, 2.5, 1.8], "ωB97M-V": [3.4, 2.7, 1.8, 1.2]}}, {"equation": "O–H* + HfCpCl₃ → O–HfCl₃* + CpH", "vibrations": "calculated and estimated", "over_its_transition_state_from_the_bound_molecule": {"log10_prefactor_per_second_at_250_C": 11.9, "log10_rate_constant_per_second": {"r²SCAN+rVV10": [2.9, 4.6, 5.8], "rev-vdW-DF2": [3.4, 5.0, 6.1, 6.9], "optB88-vdW": [2.6, 4.4, 5.6, 6.5], "HSE06-D3(BJ)": [1.4, 3.4, 4.8, 5.8]}}, "log10_rate_per_site_per_second_if_it_were_the_only_reaction": {"r²SCAN+rVV10": [2.1, 1.3, 0.7, 0.3], "rev-vdW-DF2": [0.0, -0.5, -0.8], "optB88-vdW": [1.0, 0.6], "HSE06-D3(BJ)": [1.3, 1.2, 0.6, 0.2]}}, {"equation": "HfCpCl₃ → Hf(C₅H₅)Cl₂* + Cl*", "note": "By r²SCAN+rVV10 at 150 °C its product mostly falls back, so its rate rests on the assumed further step, and would be higher if that is quicker.", "vibrations": "calculated and estimated", "over_its_transition_state_from_the_bound_molecule": {"log10_prefactor_per_second_at_250_C": 11.5, "log10_rate_constant_per_second": {"r²SCAN+rVV10": [-2.5, 0.2, 2.0, 3.3], "rev-vdW-DF2": [1.5, 3.1, 4.3], "optB88-vdW": [-1.9, 0.7, 3.7], "HSE06-D3(BJ)": [-3.3, -0.5, 1.4, 2.8], "ωB97M-V": [-4.2, -1.2, 0.8]}}, "log10_rate_per_site_per_second_if_it_were_the_only_reaction": {"r²SCAN+rVV10": [-15.0, -15.1, -15.2, -15.3], "rev-vdW-DF2": [-16.0, -16.0, -15.9, -15.9], "optB88-vdW": [-13.7, -13.9, -14.2, -14.4], "HSE06-D3(BJ)": [-15.0, -14.6, -14.8, -15.0], "ωB97M-V": [-16.3, -15.9, -15.9, -15.9], "spread": [2.6, 2.1, 1.5]}}]}, "notes_on_the_results": {"doubts": ["D3's coefficients for W switch near these structures, by a step of about 0.13 eV for each such atom, so HSE06-D3(BJ)'s values are less sure."]}, "run_times": ["placing of the adsorbate's starts, by geometry alone: 4 s on 4 vCPUs (Intel Xeon).", "relaxations with a learned potential, and not DFT, 2 runs (119 atoms): 1 to 43 s each on one shared H100.", "anneals by molecular dynamics, and relaxations with a learned potential, and not DFT, 4 runs (108 to 119 atoms): 41 to 79 s each on one shared H100.", "search for poses with the learned potential PET-MAD-S 1.6.0 and D3 (119 atoms): 1,393 s on 16 vCPUs (AMD EPYC).", "r²SCAN+rVV10 relaxation, with the learned potential PET-MAD choosing the steps, 15 runs (105 to 119 atoms): 43 to 741 s each on 16 vCPUs (AMD EPYC, Intel Xeon).", "r²SCAN+rVV10 single point, with a search for lower electronic states, 18 runs (105 to 119 atoms): 87 to 938 s each on 16 vCPUs (AMD EPYC, Intel Xeon).", "r²SCAN+rVV10 relaxation of a molecule in the DFT code, with the learned potential PET-MAD choosing the steps, 3 runs (2 to 14 atoms): 32 to 64 s each on 8 vCPUs (AMD EPYC, Intel Xeon).", "r²SCAN+rVV10 single point of a molecule in the DFT code, with a search for lower electronic states, 3 runs (2 to 14 atoms): 24 to 63 s each on 8 vCPUs (AMD EPYC).", "search for the step's paths with the learned potential PET-MAD and D3(BJ), 3 runs (119 atoms): 3,813 to 5,894 s each on 32 vCPUs (AMD EPYC).", "first guesses at the step's saddles with the learned potential PET-MAD and D3(BJ), 3 runs (119 atoms): 445 to 559 s each on 16 vCPUs (AMD EPYC).", "searches for saddles and their ends with a learned potential, and not DFT, 9 runs (119 atoms): 18 to 443 s each on one shared H100.", "turning groups about their bonds, with no energies, 3 runs: 3 to 4 s each on 4 vCPUs (AMD EPYC).", "checks of the proposed structures with the learned potential PET-MAD and D3(BJ), 3 runs (119 atoms): 575 to 744 s each on 8 vCPUs (AMD EPYC).", "r²SCAN+rVV10 search for saddles and their ends in the DFT code, with the learned potential PET-MAD choosing the steps, 3 runs (119 atoms): 3,120 to 4,583 s each on 32 vCPUs (Intel Xeon).", "rev-vdW-DF2 single point of a molecule in the DFT code, with a search for lower electronic states, 3 runs (2 to 14 atoms): 11 to 131 s each on 8 vCPUs (AMD EPYC, Intel Xeon).", "optB88-vdW single point of a molecule in the DFT code, with a search for lower electronic states, 3 runs (2 to 14 atoms): 10 to 129 s each on 8 vCPUs (AMD EPYC, Intel Xeon).", "HSE06-D3(BJ) single point of a molecule in the DFT code, with a search for lower electronic states (14 atoms): 14 s on one H100.", "ωB97M-V single point of a molecule in the DFT code, with a search for lower electronic states (14 atoms): 28 s on one H100.", "HSE06-D3(BJ) single point of a molecule in the DFT code, with a search for lower electronic states, 2 runs (2 to 11 atoms): 11 to 25 s each on 8 vCPUs (AMD EPYC).", "ωB97M-V single point of a molecule in the DFT code, with a search for lower electronic states (2 atoms): 29 s on 8 vCPUs (AMD EPYC).", "rev-vdW-DF2 single point, with a search for lower electronic states, 2 runs (105 to 119 atoms): 56 to 211 s each on 16 vCPUs (AMD EPYC, Intel Xeon).", "optB88-vdW single point, with a search for lower electronic states, 2 runs (105 to 119 atoms): 71 to 117 s each on 16 vCPUs (AMD EPYC, Intel Xeon).", "HSE06-D3(BJ) single point, with a search for lower electronic states (105 atoms): 19 s on one H200.", "ωB97M-V single point, with a search for lower electronic states (105 atoms): 59 s on one H200.", "rev-vdW-DF2 single points on 4 structures in the DFT code, with a search for lower electronic states, 2 runs (119 atoms): 374 to 578 s each on 16 vCPUs (Intel Xeon).", "optB88-vdW single points on 4 structures in the DFT code, with a search for lower electronic states, 2 runs (119 atoms): 279 to 941 s each on 16 vCPUs (AMD EPYC, Intel Xeon).", "HSE06-D3(BJ) single points on 4 structures in the DFT code, with a search for lower electronic states, 2 runs (119 atoms): 4,026 to 4,028 s each on 16 vCPUs (Intel Xeon).", "a run of the DFT code that needed more memory, 2 runs (119 atoms): 585 to 7,952 s each on 16 vCPUs (AMD EPYC, Intel Xeon).", "ωB97M-V single points on 4 structures in the DFT code, with a search for lower electronic states (119 atoms): 12,431 s on 32 vCPUs (Intel Xeon).", "rev-vdW-DF2 single points on 3 structures in the DFT code, with a search for lower electronic states (119 atoms): 305 s on 16 vCPUs (Intel Xeon).", "optB88-vdW single points on 3 structures in the DFT code, with a search for lower electronic states (119 atoms): 601 s on 16 vCPUs (Intel Xeon).", "HSE06-D3(BJ) single points on 3 structures in the DFT code, with a search for lower electronic states (119 atoms): 2,606 s on 16 vCPUs (Intel Xeon).", "ωB97M-V single points on 3 structures in the DFT code, with a search for lower electronic states (119 atoms): 9,955 s on 32 vCPUs (Intel Xeon).", "r²SCAN+rVV10 force constants by finite differences in the DFT code, 17 runs (105 to 119 atoms): 257 to 2,588 s each on 16 vCPUs (AMD EPYC, Intel Xeon).", "r²SCAN+rVV10 force constants by finite differences in the DFT code, 2 runs (2 to 14 atoms): 127 to 839 s each on 8 vCPUs (Intel Xeon).", "HSE06-D3(BJ) single point, with a search for lower electronic states (119 atoms): 847 s on 16 vCPUs (Intel Xeon).", "ωB97M-V single point, with a search for lower electronic states (119 atoms): 2,132 s on 16 vCPUs (AMD EPYC)."]}